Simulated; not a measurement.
{"formula": "Na2Mg2NiH6", "space_group": "Pnma", "property": "point defect", "of": {"defect": "H vacancy", "site": ["H", "8d", 0.2234, 0.4843, 0.8711]}, "method": {"name": "r²SCAN supercell at one k-point, searched from several starting structures in PBEsol, corrected for its size, and set against HSE06's band edges", "program": "VASP 6.6.1, with our DFT code for the band edges and the permittivity, and pydefect 0.10.1 for the correction"}, "notes": ["In such a compound of Ni, HSE06's gap may be too wide as well as too narrow, and the levels' depths err with it. The edges' error also passes into the formation energies of charged states, and of those with a shallow or localised carrier.", "The remaining notes are on the crystal's structure and ground state.", "The gap in r²SCAN is typically 20 to 30% too narrow, by our tests."], "caution": "Some of these results are doubtful; see the notes after them.", "structure": {"cell": {"a": 11.311, "b": 8.36, "c": 5.345}, "sites": [["Na", "4c", 0.1063, 0.25, 0.0447], ["Na", "4c", 0.3287, 0.25, 0.5648], ["Mg", "8d", 0.1272, 0.5077, 0.5635], ["Ni", "4c", 0.4998, 0.25, 0.9443], ["H", "4c", 0.132, 0.25, 0.4731], ["H", "4c", 0.4088, 0.25, 0.1653], ["H", "8d", 0.0217, 0.6035, 0.2664], ["H", "8d", 0.2234, 0.4843, 0.8711]], "relaxed_in": "r²SCAN", "starting_structure": "a measured one from the Crystallography Open Database"}, "values": {"host_band_gap_eV": 2.6, "stable_charges": [1, 0, -1], "transition_levels": [{"charges": "+1/0", "above_valence_band_eV": 0.98, "below_conduction_band_eV": 1.62}, {"charges": "0/-1", "above_valence_band_eV": 1.63, "below_conduction_band_eV": 0.97}], "formation_energy_with_fermi_level_at_valence_band_top_eV": {"+1": -0.2, "0": 0.78, "-1": 2.41}, "formation_energy_with_fermi_level_in_mid_gap_eV": 0.78, "growth_for_these_energies": {"chemical_potentials_from_elements_at_0_K_eV": {"H": -0.45}, "in_equilibrium_with": ["solid NaH from the Materials Project", "solid Mg₂Ni from the Materials Project"]}, "unpaired_electrons": {"+1": 0, "0": 1, "-1": 0}, "capture_of_a_carrier": {"charge_before": 1, "captures": "electron", "zero_phonon_line_eV": 1.62, "relaxation_energy_eV": 0.72, "mean_phonon_energy_meV": 50, "huang_rhys_factor": 14.2, "classical_barrier_to_nonradiative_capture_eV": 0.29, "emission_peak_if_radiative_eV": 0.91, "emission_width_at_300_K_eV": 0.52}}, "ground_state": {"method": "r²SCAN", "program": "our DFT code", "energy_above_hull_meV_per_atom": 0, "magnetic_order": "none"}, "notes_on_the_results": {"notes": ["Charges from +3 to −1 were calculated, in a supercell of 88 atoms whose images lie 9.9 Å apart. There, at one mean-value k-point, away from Γ, VASP relaxed 16 defect structures with PBEsol, and then, with r²SCAN, the best at each charge that the defect held. A relaxation stops, often at its first step in the second functional, once it is predicted to gain under 4 meV more in the first or 8 meV in the second, and that gain is counted. One that runs out of steps may have up to 50 meV left. The size correction (after Kumagai and Oba) uses a static permittivity of 8.9 to 15.4 by axis. Of three sites it is on the one that is lowest at a charge of +1, by 0.15 and 0.76 eV in PBEsol. Its other charges were started only there, and on another site its levels may differ. Of the four sites that H has, only three were calculated.", "Aligned by the mean electrostatic potential, HSE06's valence-band top lies 0.54 eV below r²SCAN's, and its conduction-band bottom 0.09 eV above r²SCAN's, whose gap is 1.97 eV with the supercell's settings. Unless it is said below, a deep level stays put while those edges move, so its depth changes by that edge's shift.", "At a charge of +1, its 2 nearest Mg (at first 1.98 Å away) move about 0.3 Å outwards. At a charge of 0, with one unpaired electron and 66% of the atoms' spin on two Ni and two Mg, its 2 nearest Mg (at first 1.98 Å away) move by under 0.05 Å on average. At a charge of −1, its 2 nearest Mg (at first 1.98 Å away) move about 0.25 Å inwards.", "By these energies the crystal can't form from H₂ at 1000 K and 1 bar (−0.71 eV for H), so the growth that needs the least of that gas is taken, whether or not it is the best.", "At a charge of +1 the defect can capture an electron from the conduction-band bottom, which frees 1.62 eV. The atoms then move, by 3.0 amu^½ Å in mass-weighted distance, and give 0.72 eV to phonons, so the emission peaks at 0.91 eV. Of that relaxation, 0.24 eV is the correction for the cell's size, mostly for the ions' polarisation beyond it. The motion and its forces are only those within the cell. By the forces that set off that motion, the phonons' mean energy is 50 meV, and so the Huang–Rhys factor is 14. That makes the band 0.45 eV wide at half its height in the cold, and 0.52 eV at 300 K. The two states' parabolas cross 0.29 eV up, which is the classical barrier to capture without light. Any error in HSE06's gap passes into these energies. Stiff modes rule the phonons' mean energy, so the Huang–Rhys factor is a lower bound. In our tests in GaN, this method's emission peaks were 0.15 to 0.9 eV too low.", "With the Fermi level less than 0.20 eV above the valence-band top, or less than 0.19 eV below the conduction-band bottom, its energy is below zero, so it would form until it had pushed the Fermi level back."], "on_the_method": {"known_error": "This sort of defect wasn't checked systematically, but donors' levels deeper than 0.1 eV were 0.4 eV from measured ones on average, and anion vacancies' 0.6 eV; formation energies were 0.5 eV off for Schottky and Frenkel pairs, nearly all in halides, and a like calculation of neutral oxygen vacancies was 0.8 eV off."}}, "run_times": {"this_property": ["Our DFT code, r²SCAN single point (44 atoms, 24 k-points): 22 s on 4 vCPUs (AMD EPYC).", "Our DFT code, HSE06 single point with band energies (44 atoms, 30 k-points, bands at 3 k-points): 2.3 min on 32 vCPUs (AMD EPYC).", "Our DFT code, r²SCAN single point with band energies (44 atoms, 54 k-points, bands at 4 k-points): 10 s on 16 vCPUs (AMD EPYC).", "Our DFT code, r²SCAN DFPT Γ-point phonons, permittivity and Born charges with their ground state (44 atoms, 36 k-points, further k-points of its own for the field's response): 2.5 min on 16 vCPUs (AMD EPYC).", "pydefect, finite-size charge corrections, 16 runs: 2 to 3 s each on 4 vCPUs (AMD EPYC), summing to 43 s.", "Its runs, timed or not, include those on the perfect crystal, and any on an element, but not those behind its hull of competing phases."]}}